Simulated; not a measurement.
{"formula": "La4GeSb2Te", "space_group": "P2/m", "property": "Mössbauer parameters", "of": {"nucleus": "121Sb"}, "method": {"name": "r²SCAN+rVV10", "program": "dft", "known_error": "In our tests its isomer shifts missed 16 measured ones by 0.5 mm/s on average, and its quadrupole couplings missed 83 measured ones of various elements, three of them Sb's, by 10% in the median."}, "notes": ["The parameters are for atoms at rest. Velocities are for the γ ray of 37.13 keV. The coupling is eQVzz, for the ground level's tabulated quadrupole moment Q of −543 mb (Stone, IAEA, INDC(NDS)-0833, 2021). A site's number counts its element's sites in the structure's order.", "The isomer shift is against InSb, from the density at the nucleus by a straight line that is fitted to the measured shifts of 16 sites. In our tests that line put InSb itself at +0.47 mm/s, and not at zero. How well it ranks similar crystals hasn't been tested.", "Spin–orbit coupling is left out, which can move the gradients at and beside Sb and Te. In our tests it moved some heavy elements' by next to nothing, and Bi's in Bi₂Se₃ by over half.", "Where the asymmetry is near 1, the signs and Vzz's axis say little."], "caution": "Some of these results are doubtful; see the notes after them.", "structure": {"cell": {"a": 7.888, "b": 4.554, "c": 7.915, "beta": 109.27}, "sites": [["La", "2m", 0.2482, 0, 0.7627], ["La", "2n", 0.2415, 0.5, 0.2377], ["Ge", "1a", 0, 0, 0], ["Sb", "1e", 0.5, 0.5, 0], ["Sb", "1g", 0.5, 0, 0.5], ["Te", "1f", 0, 0.5, 0.5]], "relaxed_in": "r²SCAN+rVV10", "starting_structure": "a calculated one from the Alexandria database"}, "values": {"sites": {"Sb1": {"isomer_shift_mm_per_s": 1.1, "quadrupole_coupling_mm_per_s": 0.77, "Vzz_1e21_V_per_m2": 1.76, "asymmetry": 0.99}, "Sb2": {"isomer_shift_mm_per_s": 0.91, "quadrupole_coupling_mm_per_s": -0.84, "Vzz_1e21_V_per_m2": 1.92, "asymmetry": 0.57, "Vzz_axis": "at 72° to its shortest bond (to La)"}}, "mean_isomer_shift_mm_per_s": 1.01}, "ground_state": {"method": "r²SCAN+rVV10", "program": "dft", "energy_above_hull_meV_per_atom": 25, "magnetic_order": "none"}, "notes_on_the_results": {"notes": ["At Sb1 the asymmetry is so near 1 that the quadrupole coupling and Vzz have no sign.", "By Löwdin's projections, Sb1's valence shell holds 1.52 s and 3.89 p electrons, of which the p orbital along the axis of Vzz holds 1.30 electrons, and the two across it 1.30 each on average; Sb2's valence shell holds 1.57 s and 3.88 p electrons, of which the p orbital along the axis of Vzz holds 1.30 electrons, and the two across it 1.29 each on average. These counts move charge from anions to cations, so they compare only between sites with like neighbours, and to about 0.03 electron. In our tests an imbalance of under 0.2 electron followed the gradient poorly. In a few test crystals an s electron was worth about −19 mm/s of shift, and a p electron +1."]}, "run_times": {"this_property": ["r²SCAN+rVV10 single point with electric field gradients, 2 runs (8 atoms): 25 s (686 k-points) and 49 s (1,458 k-points) on 16 vCPUs (AMD EPYC).", "r²SCAN+rVV10 single point (8 atoms, 336 k-points): 26 s on 16 vCPUs (AMD EPYC).", "Together these used 27 vCPU-minutes."]}}